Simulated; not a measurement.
{"formula": "C21H14O2Se", "space_group": "P1", "property": "effective masses", "method": {"name": "r²SCAN+rVV10 without spin–orbit coupling or phonons, as the bare bands' conductivity masses, averaged over each edge's carriers at 300 K", "program": "The DFT code and BoltzTraP2 26.3.1"}, "notes": ["A carrier's mass is the harmonic mean over directions.", "The distance to the next band is the least at one k-point, among the states within 0.1 eV of the edge.", "A density-of-states mass gives the effective density of states at 300 K, and can lie under the conductivity mass where a band isn't parabolic.", "Coordinates of k are in the reciprocal axes of the conventional cell.", "The remaining notes are on the crystal's structure and ground state.", "In a crystal of molecules, the gap in r²SCAN+rVV10 was typically 35 to 45% narrower than by G₀W₀ in our tests."], "values": {"electron_mass_mₑ": 11, "electron_masses_by_direction_mₑ": {"at 18° from [1−10]": 7.8, "at 4° from [110]": 10, "at 6° from the normal to the ab plane": 25}, "electron_density_of_states_mass_mₑ": 6.7, "effective_density_of_conduction_states_at_300_K_per_cm3": 4.3e+20, "conduction_bottom_at": "zone-boundary point k = (0.5, 0, −0.5)", "distance_to_the_next_conduction_band_eV": 0.18, "hole_mass_mₑ": 12, "hole_masses_by_direction_mₑ": {"at 7° from a": 5.8, "at 8° from [01−1]": 24, "at 10° from [111]": 27}, "hole_density_of_states_mass_mₑ": 12, "effective_density_of_valence_states_at_300_K_per_cm3": 1e+21, "valence_top_at": "zone-boundary point k = (0.5, −0.5, 0)", "distance_to_the_next_valence_band_eV": 0.45}, "structure": {"cell": {"a": 5.898, "b": 8.062, "c": 8.424, "alpha": 91.93, "beta": 102.63, "gamma": 95.43}, "sites": [["C", "1a", 0, 0, 0], ["C", "1a", 0.0289, 0.7687, 0.5724], ["C", "1a", 0.0262, 0.5752, 0.3469], ["C", "1a", 0.076, 0.8432, 0.011], ["C", "1a", 0.145, 0.1363, 0.0859], ["C", "1a", 0.2333, 0.712, 0.6575], ["C", "1a", 0.2311, 0.5196, 0.4327], ["C", "1a", 0.2946, 0.8211, 0.1087], ["C", "1a", 0.3383, 0.5904, 0.5867], ["C", "1a", 0.3604, 0.1156, 0.1833], ["C", "1a", 0.373, 0.6563, 0.1135], ["C", "1a", 0.4398, 0.957, 0.199], ["C", "1a", 0.4438, 0.1475, 0.7394], ["C", "1a", 0.5315, 0.0937, 0.6081], ["C", "1a", 0.5627, 0.2785, 0.8459], ["C", "1a", 0.6591, 0.9263, 0.3039], ["C", "1a", 0.7199, 0.7675, 0.3145], ["C", "1a", 0.7405, 0.1726, 0.5832], ["C", "1a", 0.7723, 0.3555, 0.8206], ["C", "1a", 0.8622, 0.3037, 0.6901], ["C", "1a", 0.9273, 0.7045, 0.4135], ["H", "1a", 0.0898, 0.2604, 0.0748], ["H", "1a", 0.3117, 0.7635, 0.7796], ["H", "1a", 0.3084, 0.4216, 0.3786], ["H", "1a", 0.28, 0.0866, 0.7577], ["H", "1a", 0.4719, 0.2225, 0.2477], ["H", "1a", 0.4995, 0.5479, 0.6524], ["H", "1a", 0.4361, -0.0084, 0.5264], ["H", "1a", 0.4913, 0.3221, 0.9458], ["H", "1a", 0.8704, 0.4561, 0.9033], ["H", "1a", 0.8311, 0.0187, 0.9248], ["H", "1a", 0.9469, 0.862, 0.629], ["H", "1a", 0.945, 0.5209, 0.2262], ["H", "1a", 0.9709, 0.7353, 0.9436], ["H", "1a", 1.0262, 0.3648, 0.6727], ["O", "1a", 0.2724, 0.5316, 0.0353], ["O", "1a", 0.5832, 0.6395, 0.2177], ["Se", "1a", 0.8759, 0.1117, 0.4047]], "relaxed_in": "r²SCAN+rVV10", "starting_structure": "a measured one from the Crystallography Open Database"}, "ground_state": {"method": "r²SCAN+rVV10", "program": "dft", "energy_above_hull_meV_per_atom": 212, "magnetic_order": "none"}, "notes_on_the_results": {"notes": ["The remaining notes are on the crystal's structure and ground state.", "Its volume ends 7% smaller than in the measured structure from which it began. The calculation leaves out thermal and zero-point expansion."], "on_the_method": {"known_error": "We have no test on crystals of molecules or on bands as narrow as its electrons' and holes', whose masses depend strongly on the functional, and whose real carriers often hop as small polarons."}}, "run_times": {"this_property": ["r²SCAN+rVV10 single point with band energies, 5 runs (38 atoms, 24 k-points): from 9 s (bands at 1 k-point) to 45 s (bands at 320 k-points) on 16 vCPUs (AMD EPYC), summing to 2.5 min.", "BoltzTraP2, band interpolation and Boltzmann transport (38 atoms, 4 bands, 338 irreducible k-points): 3 s on 4 vCPUs (AMD EPYC).", "Together these used 40 vCPU-minutes."]}}